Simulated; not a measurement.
{"series": "Ions by the loss of X from Si(NHtBu)X2, in the gas", "what_changes": "the ligand X", "about": "These values are gathered from the members' own records, and the series may have further members that aren't given here. A pair of members is compared in the methods that have both. The methods disagree on it if two put it in opposite orders, each by more than any stated margin, and it's otherwise too close to tell if one is within that margin. Signs are counted likewise. A percentage is null where the mean size is within the margin. Agreement between methods doesn't show that they're right.", "quantities": [{"quantity": "the threshold at 0 K of dissociative attachment, with the electron on what is lost, in eV", "methods_and_checks": ["A threshold is the least energy that an electron has to bring for the parts at rest, with no barrier or resonance calculated, and a negative one means that the step gives out energy. Single points in PySCF, in a triple-zeta basis with diffuse functions (quadruple zeta for CCSD(T)), on ωB97X-D3(BJ) structures, with a shared spin–orbit shift and, unless the value is vertical, zero-point energy. A member may never have been made. Each ion has the lowest form that any start reached. Other isomers weren't searched for, and may lie lower. Thresholds of attachment aren't checked against measurements."], "members": [{"member": "e⁻ + SiH2(NHtBu) → SiH(NHtBu) + H⁻ (X = H)", "ωB97M-V": 1.26, "PBE0-D3(BJ)": 1.62, "r²SCAN-D4": 1.67, "B2GP-PLYP-D3(BJ)": 1.62, "CCSD(T)": 1.38}, {"member": "e⁻ + SiMe2(NHtBu) → SiMe(NHtBu) + CH3⁻ (X = Me)", "ωB97M-V": 1.86, "PBE0-D3(BJ)": 2.21, "r²SCAN-D4": 2.22, "B2GP-PLYP-D3(BJ)": 2.04, "CCSD(T)": 1.91}, {"member": "e⁻ + SiF2(NHtBu) → SiF(NHtBu) + F⁻ (X = F)", "ωB97M-V": 1.03, "PBE0-D3(BJ)": 1.32, "r²SCAN-D4": 1.5, "B2GP-PLYP-D3(BJ)": 1.18, "CCSD(T)": 1.17}, {"member": "e⁻ + SiCl2(NHtBu) → SiCl(NHtBu) + Cl⁻ (X = Cl)", "ωB97M-V": -1.0, "PBE0-D3(BJ)": -0.67, "r²SCAN-D4": -0.6, "B2GP-PLYP-D3(BJ)": -0.82, "CCSD(T)": -0.9}], "agreement": {"margin": 0.05, "all methods": {"on_each_member's_sign": {"agree": 4, "disagree": 0}, "on_each_pair's_order": {"agree": 6, "disagree": 0}}, "PBE0-D3(BJ) against ωB97M-V": {"on_each_member's_sign": {"agree": 4, "disagree": 0}, "on_each_pair's_order": {"agree": 6, "disagree": 0}, "mean_difference": 0.333, "mean_absolute_difference_as_percent_of_the_mean_size": 25.8, "mean_absolute_difference_in_changes_between_members_as_percent_of_their_mean_size": 2.6}, "r²SCAN-D4 against ωB97M-V": {"on_each_member's_sign": {"agree": 4, "disagree": 0}, "on_each_pair's_order": {"agree": 6, "disagree": 0}, "mean_difference": 0.41, "mean_absolute_difference_as_percent_of_the_mean_size": 31.8, "mean_absolute_difference_in_changes_between_members_as_percent_of_their_mean_size": 3.9}, "B2GP-PLYP-D3(BJ) against ωB97M-V": {"on_each_member's_sign": {"agree": 4, "disagree": 0}, "on_each_pair's_order": {"agree": 6, "disagree": 0}, "mean_difference": 0.217, "mean_absolute_difference_as_percent_of_the_mean_size": 16.9, "mean_absolute_difference_in_changes_between_members_as_percent_of_their_mean_size": 7.2}, "CCSD(T) against ωB97M-V": {"on_each_member's_sign": {"agree": 4, "disagree": 0}, "on_each_pair's_order": {"agree": 6, "disagree": 0}, "mean_difference": 0.102, "mean_absolute_difference_as_percent_of_the_mean_size": 8.0, "mean_absolute_difference_in_changes_between_members_as_percent_of_their_mean_size": 3.3}}}, {"quantity": "the threshold at 0 K of dissociative ionisation, in eV", "methods_and_checks": ["A threshold is the least energy that an electron has to bring for the parts at rest, with no barrier or resonance calculated, and a negative one means that the step gives out energy. Single points in PySCF, in a triple-zeta basis with diffuse functions (quadruple zeta for CCSD(T)), on ωB97X-D3(BJ) structures, with a shared spin–orbit shift and, unless the value is vertical, zero-point energy. A member may never have been made. Each ion has the lowest form that any start reached. Other isomers weren't searched for, and may lie lower. The check that follows covers only the members that are marked as within it. On 16 measured thresholds of dissociative ionisation (of halomethanes, three hydrides and three carbonyls), ωB97M-V is off by a mean of 0.25 eV (2.1%), which passes the limit of 3% that was set beforehand, as do its trends."], "members": [{"member": "e⁻ + SiH2(NHtBu) → SiH(NHtBu)⁺ + H + 2 e⁻ (X = H)", "ωB97M-V": 9.99, "PBE0-D3(BJ)": 9.97, "r²SCAN-D4": 10.01, "B2GP-PLYP-D3(BJ)": 9.94, "CCSD(T)": 10.09}, {"member": "e⁻ + SiMe2(NHtBu) → SiMe(NHtBu)⁺ + CH3 + 2 e⁻ (X = Me)", "ωB97M-V": 9.44, "PBE0-D3(BJ)": 9.44, "r²SCAN-D4": 9.29, "B2GP-PLYP-D3(BJ)": 9.37, "CCSD(T)": 9.52}, {"member": "e⁻ + SiF2(NHtBu) → SiF(NHtBu)⁺ + F + 2 e⁻ (X = F)", "ωB97M-V": 13.1, "PBE0-D3(BJ)": 13.04, "r²SCAN-D4": 13.16, "B2GP-PLYP-D3(BJ)": 13.13, "CCSD(T)": 13.26}, {"member": "e⁻ + SiCl2(NHtBu) → SiCl(NHtBu)⁺ + Cl + 2 e⁻ (X = Cl)", "ωB97M-V": 11.08, "PBE0-D3(BJ)": 11.11, "r²SCAN-D4": 11.12, "B2GP-PLYP-D3(BJ)": 11.04, "CCSD(T)": 11.12}], "agreement": {"margin": 0.05, "all methods": {"on_each_member's_sign": {"agree": 4, "disagree": 0}, "on_each_pair's_order": {"agree": 6, "disagree": 0}}, "PBE0-D3(BJ) against ωB97M-V": {"on_each_member's_sign": {"agree": 4, "disagree": 0}, "on_each_pair's_order": {"agree": 6, "disagree": 0}, "mean_difference": -0.0125, "mean_absolute_difference_as_percent_of_the_mean_size": 0.3, "mean_absolute_difference_in_changes_between_members_as_percent_of_their_mean_size": 2.4}, "r²SCAN-D4 against ωB97M-V": {"on_each_member's_sign": {"agree": 4, "disagree": 0}, "on_each_pair's_order": {"agree": 6, "disagree": 0}, "mean_difference": -0.0075, "mean_absolute_difference_as_percent_of_the_mean_size": 0.6, "mean_absolute_difference_in_changes_between_members_as_percent_of_their_mean_size": 5.4}, "B2GP-PLYP-D3(BJ) against ωB97M-V": {"on_each_member's_sign": {"agree": 4, "disagree": 0}, "on_each_pair's_order": {"agree": 6, "disagree": 0}, "mean_difference": -0.0325, "mean_absolute_difference_as_percent_of_the_mean_size": 0.4, "mean_absolute_difference_in_changes_between_members_as_percent_of_their_mean_size": 2.6}, "CCSD(T) against ωB97M-V": {"on_each_member's_sign": {"agree": 4, "disagree": 0}, "on_each_pair's_order": {"agree": 6, "disagree": 0}, "mean_difference": 0.095, "mean_absolute_difference_as_percent_of_the_mean_size": 0.9, "mean_absolute_difference_in_changes_between_members_as_percent_of_their_mean_size": 3.1}}}, {"quantity": "the threshold at 0 K of dissociative attachment, with the electron on what remains, in eV", "methods_and_checks": ["A threshold is the least energy that an electron has to bring for the parts at rest, with no barrier or resonance calculated, and a negative one means that the step gives out energy. Single points in PySCF, in a triple-zeta basis with diffuse functions (quadruple zeta for CCSD(T)), on ωB97X-D3(BJ) structures, with a shared spin–orbit shift and, unless the value is vertical, zero-point energy. A member may never have been made. Each ion has the lowest form that any start reached. Other isomers weren't searched for, and may lie lower. Thresholds of attachment aren't checked against measurements."], "members": [{"member": "e⁻ + SiH2(NHtBu) → SiH(NHtBu)⁻ + H (X = H)", "ωB97M-V": 2.11, "PBE0-D3(BJ)": 2.1, "r²SCAN-D4": 2.14, "B2GP-PLYP-D3(BJ)": 2.19, "CCSD(T)": 2.11}, {"member": "e⁻ + SiF2(NHtBu) → SiF(NHtBu)⁻ + F (X = F)", "ωB97M-V": 4.71, "PBE0-D3(BJ)": 4.68, "r²SCAN-D4": 4.85, "B2GP-PLYP-D3(BJ)": 4.84, "CCSD(T)": 4.78}, {"member": "e⁻ + SiCl2(NHtBu) → SiCl(NHtBu)⁻ + Cl (X = Cl)", "ωB97M-V": 2.48, "PBE0-D3(BJ)": 2.56, "r²SCAN-D4": 2.62, "B2GP-PLYP-D3(BJ)": 2.53, "CCSD(T)": 2.44}], "agreement": {"margin": 0.05, "all methods": {"on_each_member's_sign": {"agree": 3, "disagree": 0}, "on_each_pair's_order": {"agree": 3, "disagree": 0}}, "PBE0-D3(BJ) against ωB97M-V": {"on_each_member's_sign": {"agree": 3, "disagree": 0}, "on_each_pair's_order": {"agree": 3, "disagree": 0}, "mean_difference": 0.0133, "mean_absolute_difference_as_percent_of_the_mean_size": 1.3, "mean_absolute_difference_in_changes_between_members_as_percent_of_their_mean_size": 4.2}, "r²SCAN-D4 against ωB97M-V": {"on_each_member's_sign": {"agree": 3, "disagree": 0}, "on_each_pair's_order": {"agree": 3, "disagree": 0}, "mean_difference": 0.103, "mean_absolute_difference_as_percent_of_the_mean_size": 3.3, "mean_absolute_difference_in_changes_between_members_as_percent_of_their_mean_size": 4.2}, "B2GP-PLYP-D3(BJ) against ωB97M-V": {"on_each_member's_sign": {"agree": 3, "disagree": 0}, "on_each_pair's_order": {"agree": 3, "disagree": 0}, "mean_difference": 0.0867, "mean_absolute_difference_as_percent_of_the_mean_size": 2.8, "mean_absolute_difference_in_changes_between_members_as_percent_of_their_mean_size": 3.1}, "CCSD(T) against ωB97M-V": {"on_each_member's_sign": {"agree": 3, "disagree": 0}, "on_each_pair's_order": {"agree": 3, "disagree": 0}, "mean_difference": 0.01, "mean_absolute_difference_as_percent_of_the_mean_size": 1.2, "mean_absolute_difference_in_changes_between_members_as_percent_of_their_mean_size": 4.2}}}]}